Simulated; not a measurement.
{"formula": "CaScZn2", "space_group": "P4/mmm", "property": "optical response and colour of a metal", "method": {"name": "r²SCAN", "program": "dft", "known_error": "In our tests on 21 metals, its reflectance near 633 nm missed the measured one by 4 percentage points in the median, but by 19 to 28 in copper, TiN and AuAl₂, and in an earlier test by 38 in VN."}, "notes": ["The spectrum is that of independent particles, without local fields or spin–orbit coupling. The free electrons' damping isn't calculated, but taken as 0.1 eV. The transitions between bands are smeared by 0.1 eV, and their lifetimes, which would smooth peaks and dips, are left out.", "A reflectance is a flat surface's at normal incidence, and the colour is that of its mirror reflection in daylight. They and ε are means over polarisations. The film is free-standing and has that mean ε, and the sunlight is AM1.5G. The sphere is far smaller than the wavelength, and a value for a range is a mean over photon energy. The dip is the lowest clear local minimum from 390 to 750 nm, and its place is only rough.", "The lowest plasmon is taken as the first energy at which ε₁ rises through zero with an ε₂ under 2, or under 5 if that zero is sharp. The strongest peak of energy loss can lie far higher. Over 8 eV ε₁ often grazes zero, so the plasmon can be many eV wide, and another zero could have counted. Its energy hasn't been tested against measurement."], "structure": {"cell": {"a": 3.481, "c": 6.972}, "sites": [["Ca", "1a", 0, 0, 0], ["Sc", "1b", 0, 0, 0.5], ["Zn", "2h", 0.5, 0.5, 0.2911]], "relaxed_in": "r²SCAN", "starting_structure": "a calculated one from the Alexandria database"}, "values": {"unscreened_plasma_energy_of_free_electrons_eV": 4.66, "least_unscreened_plasma_energy_over_polarisations_eV": 2.94, "polarisation_of_plasmon_and_onset": "across c", "lowest_plasmon_eV": 12.37, "interband_onset_eV": null, "reflectance_percent": {"450 nm": 48, "550 nm": 48, "633 nm": 49, "650 nm": 51}, "permittivity_at_633_nm": {"ε1": -1.6, "ε2": 12}, "dip_in_reflectance": {"wavelength_nm": 580, "reflectance_percent": 47}, "interband_ε2": {"0.5 eV": 19, "0.75 eV": 22, "1 eV": 22, "1.25 eV": 26, "1.5 eV": 17, "2 eV": 12, "3 eV": 11, "5 eV": 4.6}, "plasmonic_quality_−ε1/ε2_at_633_nm": 0.13, "colour_CIELAB": {"L*": 75, "a*": 0, "b*": -1, "C*": 1}, "sunlight_absorbed_by_an_opaque_piece_percent": 43, "daylight_through_a_10_nm_film_percent": 33, "width_of_hyperbolic_range_eV": 0.0, "absorption_of_a_small_sphere_in_water_um2_per_um3": {"400 to 700 nm": 21, "700 to 1350 nm": 7.6}, "mean_interband_ε2_from_800_to_2500_nm": 22}, "ground_state": {"method": "r²SCAN", "program": "dft", "energy_above_hull_meV_per_atom": 12, "magnetic_order": "none"}, "notes_on_the_results": {"notes": ["The free electrons' plasma energy is 4.66 eV (5.3 across c and 2.9 along c). The plasmon is given for light polarised across c, where the crystal conducts best. That polarisation's ε₁ first rises through zero at 1.96 eV, but with an ε₂ of 13 that is too damped to count as a plasmon. The lowest zero that is sharp, or has little loss, is the plasmon at 12.37 eV. By axis, the lowest plasmons are: none under 8 eV (a zero at 1.96 eV is too damped) across c and 5.20 eV (a zero at 0.42 eV is too damped) along c.", "Up to 8 eV, the mean ε₂ of the transitions between bands has local peaks of 28 at 1.2 eV and 6.0 at 6.2 eV. For light polarised across c, the ε₂ of the transitions between bands is already over 1 at 0.3 eV, the lowest energy that is looked at, so no onset is given. A clear window, in which it stays under 1 just above the plasmon, is looked for only where the plasmon lies under 5 eV.", "At 633 nm, depending on the polarisation, it reflects 47% across c and 54% along c, a contrast of 8 points by the unrounded values.", "Between 0.5 and 5 eV, a small sphere of it in water absorbs with its most prominent peak at 4.72 eV, where its cross-section for each volume is 100 μm² per μm³ and ε is −2.9 + 3.9i for the polarisation that absorbs most. The sphere's plasmon needs ε₁ near −3.5 and a small ε₂.", "From 3.31 eV to 4.16 eV, ε₁ is negative for one polarisation and positive for another, and that is the widest of several such stretches. But to count as hyperbolic it has to be larger in size than ε₂ in both, and no such range is 0.05 eV wide. Within that stretch it comes nearest at 3.68 eV, where ε is −2.9 + 6.5i across c and 1.2 + 7.7i along c."]}, "run_times": {"this_property": ["r²SCAN single point with independent-particle optics (4 atoms, 810 k-points, 405-point k-mesh for the optics, 59 bands, k·p interpolation between the k-points): 24 s on 4 vCPUs (AMD EPYC)."]}}